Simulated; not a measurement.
{"formula": "AuIn2", "space_group": "Fm-3m", "property": "the elastic constants, and the bulk, shear and Young's moduli, in a hybrid", "method": {"name": "small strains in a hybrid, starting from the crystal as relaxed in r²SCANh", "program": "dft", "run_in": "r²SCANh", "as_run": ["The DFT code strained the relaxed crystal in r²SCANh. Its stresses are corrected for a coarse k-mesh by runs of r²SCAN. r²SCAN has next to no gap there, so that correction is rough. With unscreened exchange a metal's shear constants may be further off."], "in_general": "The crystal is strained slightly along each independent direction, in the hybrid that relaxed it and its own magnetic order. Each cell's atoms are relaxed on a coarse k-mesh, and r²SCAN's change of stress on a fine one corrects for that, except in a magnetic or correlated insulator, or where a strain nearly closes r²SCAN's gap. The moduli are Hill's means at 0 K. The DFT code relaxes the crystal and each strained cell's atoms, and gives the stresses. Our own scripts combine them and fit the constants."}, "caution": "Some of these results are doubtful; see the notes after them.", "values": {"bulk_modulus_in_GPa": 70, "shear_modulus_in_GPa": 22, "Young's_modulus_in_GPa": 60}, "structure": {"cell": {"a": 6.545}, "sites": [["Au", "4a", 0, 0, 0], ["In", "8c", 0.25, 0.25, 0.25]], "relaxed_in": "r²SCANh", "starting_structure": "a measured one from the Crystallography Open Database"}, "notes_on_the_results": {"notes": ["The DFT code strained the relaxed crystal in r²SCANh. Its stresses are corrected for a coarse k-mesh by runs of r²SCAN. r²SCAN has next to no gap there, so that correction is rough. With unscreened exchange a metal's shear constants may be further off.", "Elastic constants in GPa (atoms relaxed under strains of about 2%): C₁₁ = 94.4, C₁₂ = 57.4, C₄₄ = 25.2.", "A polycrystal, by Hill's mean: bulk modulus 69.7 GPa, shear modulus 22.2 GPa, Young's modulus 60.3 GPa, Poisson's ratio 0.36.", "With 512 k-points on the coarse mesh in place of 343, the bulk and shear moduli are 71.8 and 24.6 GPa, and single strains' stiffnesses move by up to 14%.", "Held at the hybrid's lattice and not its own, and with its atoms relaxed, r²SCAN gives a bulk modulus of 73.4 GPa and a shear modulus of 22.7 GPa."], "on_the_method": {"caveats": ["With 512 k-points on the coarse mesh in place of 343, the bulk and shear moduli are 71.8 and 24.6 GPa, and single strains' stiffnesses move by up to 14%."]}}, "run_times": {"this_calculation": ["r²SCAN relaxation in a fixed cell for the elastic constants (3 atoms, 16×16×16 k-mesh, 1 step): 11 s on 4 vCPUs (AMD EPYC).", "r²SCAN relaxation in a fixed cell for the elastic constants, 2 runs (3 atoms, 16×16×16 k-mesh): 28 s (3 steps) and 41 s (4 steps) on 16 vCPUs.", "r²SCANh relaxation in a fixed cell for the elastic constants, 2 runs (3 atoms, 7×7×7 k-mesh, 3 steps): 68 s to 1.9 min each on 16 vCPUs.", "r²SCAN single point for the elastic constants, 6 runs (3 atoms): from 4 s (8×8×8 k-mesh) to 30 s (16×16×16 k-mesh) on 4 vCPUs, summing to 78 s.", "r²SCANh single point for the elastic constants, 2 runs (3 atoms, 8×8×8 k-mesh): 30 to 95 s each on 16 vCPUs (AMD EPYC).", "Together these used 1.8 vCPU-hours."]}}